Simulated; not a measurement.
{"formula": "SnS2", "space_group": "P-3m1", "property": "the elastic constants, and the bulk, shear and Young's moduli, in a hybrid", "method": {"name": "small strains in a hybrid, starting from the crystal as relaxed in HSEsol", "program": "dft", "run_in": "HSEsol", "as_run": ["The DFT code strained the relaxed crystal in HSEsol. Its stresses are corrected for a coarse k-mesh by runs of r²SCAN."], "by_quantity": ["bulk modulus: HSEsol, Hill's mean"], "in_general": "The crystal is strained slightly along each independent direction, in the hybrid that relaxed it and its own magnetic order. Each cell's atoms are relaxed on a coarse k-mesh, and r²SCAN's change of stress on a fine one corrects for that, except in a magnetic or correlated insulator, or where a strain nearly closes r²SCAN's gap. The moduli are Hill's means at 0 K. The DFT code relaxes the crystal and each strained cell's atoms, and gives the stresses. Our own scripts combine them and fit the constants."}, "notes": ["The DFT code strained the relaxed crystal in HSEsol. Its stresses are corrected for a coarse k-mesh by runs of r²SCAN."], "caution": "Some of these results are doubtful; see the notes after them.", "structure": {"cell": {"a": 3.634, "c": 6.216}, "sites": [["Sn", "1a", 0, 0, 0], ["S", "2d", "1/3", "2/3", 0.2324]], "relaxed_in": "HSEsol", "starting_structure": "a measured one from the Crystallography Open Database"}, "values": {"bulk_modulus_in_GPa": 24, "shear_modulus_in_GPa": 17, "Young's_modulus_in_GPa": 42}, "notes_on_the_results": {"notes": ["Elastic constants in GPa (atoms relaxed under strains of about 1%, x along a and y in the plane of a and b): C₁₁ = 131, C₁₂ = 33.0, C₁₃ = 3.9, C₃₃ = 9.5, C₄₄ = 4.2, C₁₄ = −0.1.", "A polycrystal, by Hill's mean: bulk modulus 24.2 GPa, shear modulus 17.1 GPa, Young's modulus 41.6 GPa, Poisson's ratio 0.21. The crystal is so anisotropic that the mean is only a rough guide, since Reuss's and Voigt's bounds put the bulk modulus between 9.2 and 39.2 GPa and the shear modulus between 7.4 and 26.8 GPa.", "Held at the hybrid's lattice and not its own, and with its atoms relaxed, r²SCAN gives a bulk modulus of 30.1 GPa and a shear modulus of 18.7 GPa."]}, "run_times": {"this_calculation": ["r²SCAN relaxation in a fixed cell for the elastic constants, 5 runs (3 atoms, 288 k-points): from 20 s (4 steps) to 36 s (5 steps) on 4 vCPUs (AMD EPYC), summing to 2.6 min.", "HSEsol relaxation in a fixed cell for the elastic constants, 4 runs (3 atoms, 75 k-points): from 18 s (1 step) to 65 s (3 steps) on 16 vCPUs, summing to 2.2 min.", "r²SCAN single point for the elastic constants, 8 runs (3 atoms): from 1 s (75 k-points) to 3 s (288 k-points) on 4 vCPUs (AMD EPYC), summing to 14 s.", "Together these used 47 vCPU-minutes."]}}